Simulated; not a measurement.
{"formula": "C14H15FN4O4", "space_group": "P-1", "property": "electric field gradients and quadrupole couplings", "method": {"name": "r²SCAN+rVV10", "program": "dft", "known_error": "In our tests on 74 crystals, 83 quadrupole couplings of various elements lay typically 10% from the measured ones, and within 25% four times in five, though small ones can be far off."}, "notes": ["The gradients are for atoms at rest. Vzz is the tensor's principal value of largest size. A coupling is the size of eQVzz/h, for the isotope's tabulated quadrupole moment Q (Stone, IAEA, INDC(NDS)-0833, 2021). A site's number counts its element's sites in the structure's order.", "Our tests had no ²H, and no ¹⁴N in a molecule. Where water or a CH₃, NH₃ or NH₄ group turns, a measured coupling is an average, and can be far smaller.", "The remaining notes are on the crystal's structure and ground state.", "In a crystal of molecules, the gap in r²SCAN+rVV10 was typically 35 to 45% narrower than by G₀W₀ in our tests."], "caution": "Some of these results are doubtful; see the notes after them.", "structure": {"cell": {"a": 4.981, "b": 9.561, "c": 14.72, "alpha": 76.86, "beta": 88.91, "gamma": 78.09}, "sites": [["C", "2i", 0.0079, 0.1975, 0.4329], ["C", "2i", 0.068, 0.4734, 0.2386], ["C", "2i", 0.082, 0.2539, 0.5138], ["C", "2i", 0.0923, 0.6096, 0.9172], ["C", "2i", 0.1144, 0.0361, 0.328], ["C", "2i", 0.1275, 0.8907, 0.7212], ["C", "2i", 0.1696, 0.3148, 0.1261], ["C", "2i", 0.1849, 0.0825, 0.4053], ["C", "2i", 0.2261, 0.2024, 0.7834], ["C", "2i", 0.2331, 0.7375, 0.6201], ["C", "2i", 0.2506, 0.4979, 0.887], ["C", "2i", 0.304, 0.1209, 0.8843], ["C", "2i", 0.3564, 0.3349, 0.7747], ["C", "2i", 0.4101, 0.8522, 0.1049], ["H", "2i", 0.0065, 0.2326, 0.7682], ["H", "2i", 0.0931, 0.6292, 0.3923], ["H", "2i", 0.1895, 0.9187, 0.7839], ["H", "2i", 0.1653, 0.1688, 0.9327], ["H", "2i", 0.2459, 0.9453, 0.306], ["H", "2i", 0.252, 0.9372, 0.1244], ["H", "2i", 0.3244, 0.1403, 0.7336], ["H", "2i", 0.3059, 0.0039, 0.8973], ["H", "2i", 0.3244, 0.6863, 0.4565], ["H", "2i", 0.375, 0.0291, 0.444], ["H", "2i", 0.3788, 0.6464, 0.6033], ["H", "2i", 0.3633, 0.8403, 0.0355], ["H", "2i", 0.4122, 0.3099, 0.2414], ["H", "2i", 0.4031, 0.3848, 0.7034], ["H", "2i", 0.4451, 0.4379, 0.9202], ["O", "2i", 0.1338, 0.5027, 0.3111], ["O", "2i", 0.3253, 0.2389, 0.5377], ["O", "2i", 0.3291, 0.2153, 0.101], ["O", "2i", 0.4028, 0.7132, 0.1707], ["N", "2i", 0.1293, 0.6782, 0.444], ["N", "2i", 0.1721, 0.4549, 0.8112], ["N", "2i", 0.2288, 0.366, 0.2026], ["N", "2i", 0.2971, 0.7793, 0.6958], ["F", "2i", 0.1722, 0.6518, 0.9918]], "relaxed_in": "r²SCAN+rVV10", "starting_structure": "a measured one from the Crystallography Open Database"}, "values": {"sites": {"C1": {"Vzz_1e21_V_per_m2": 2.43, "asymmetry": 0.39}, "C2": {"Vzz_1e21_V_per_m2": 1.94, "asymmetry": 0.85}, "C3": {"Vzz_1e21_V_per_m2": 3.52, "asymmetry": 0.26}, "C4": {"Vzz_1e21_V_per_m2": 4.63, "asymmetry": 0.27}, "C5": {"Vzz_1e21_V_per_m2": 2.93, "asymmetry": 0.09}, "C6": {"Vzz_1e21_V_per_m2": 3.16, "asymmetry": 0.65}, "C7": {"Vzz_1e21_V_per_m2": 2.79, "asymmetry": 0.81}, "C8": {"Vzz_1e21_V_per_m2": 4.05, "asymmetry": 0.05}, "C9": {"Vzz_1e21_V_per_m2": 1.11, "asymmetry": 0.94}, "C10": {"Vzz_1e21_V_per_m2": 3.23, "asymmetry": 0.6}, "C11": {"Vzz_1e21_V_per_m2": -3.08, "asymmetry": 0.47}, "C12": {"Vzz_1e21_V_per_m2": 0.9, "asymmetry": 0.92}, "C13": {"Vzz_1e21_V_per_m2": -3.95, "asymmetry": 0.78}, "C14": {"Vzz_1e21_V_per_m2": 4.78, "asymmetry": 0.14}, "H1": {"Vzz_1e21_V_per_m2": 2.74, "asymmetry": 0.02, "isotope": "2H", "quadrupole_coupling_size_MHz": 0.189, "highest_NQR_line_MHz": 0.143}, "H2": {"Vzz_1e21_V_per_m2": 3.21, "asymmetry": 0.16, "isotope": "2H", "quadrupole_coupling_size_MHz": 0.222, "highest_NQR_line_MHz": 0.176}, "H3": {"Vzz_1e21_V_per_m2": 2.8, "asymmetry": 0.06, "isotope": "2H", "quadrupole_coupling_size_MHz": 0.194, "highest_NQR_line_MHz": 0.148}, "H4": {"Vzz_1e21_V_per_m2": 2.71, "asymmetry": 0.0, "isotope": "2H", "quadrupole_coupling_size_MHz": 0.187, "highest_NQR_line_MHz": 0.141}, "H5": {"Vzz_1e21_V_per_m2": 2.91, "asymmetry": 0.06, "isotope": "2H", "quadrupole_coupling_size_MHz": 0.201, "highest_NQR_line_MHz": 0.154}, "H6": {"Vzz_1e21_V_per_m2": 2.68, "asymmetry": 0.06, "isotope": "2H", "quadrupole_coupling_size_MHz": 0.186, "highest_NQR_line_MHz": 0.142}, "H7": {"Vzz_1e21_V_per_m2": 2.74, "asymmetry": 0.03, "isotope": "2H", "quadrupole_coupling_size_MHz": 0.19, "highest_NQR_line_MHz": 0.143}, "H8": {"Vzz_1e21_V_per_m2": 2.79, "asymmetry": 0.02, "isotope": "2H", "quadrupole_coupling_size_MHz": 0.193, "highest_NQR_line_MHz": 0.146}, "H9": {"Vzz_1e21_V_per_m2": 3.36, "asymmetry": 0.18, "isotope": "2H", "quadrupole_coupling_size_MHz": 0.232, "highest_NQR_line_MHz": 0.184}, "H10": {"Vzz_1e21_V_per_m2": 2.88, "asymmetry": 0.03, "isotope": "2H", "quadrupole_coupling_size_MHz": 0.199, "highest_NQR_line_MHz": 0.151}, "H11": {"Vzz_1e21_V_per_m2": 2.76, "asymmetry": 0.08, "isotope": "2H", "quadrupole_coupling_size_MHz": 0.191, "highest_NQR_line_MHz": 0.147}, "H12": {"Vzz_1e21_V_per_m2": 2.72, "asymmetry": 0.08, "isotope": "2H", "quadrupole_coupling_size_MHz": 0.188, "highest_NQR_line_MHz": 0.145}, "H13": {"Vzz_1e21_V_per_m2": 1.84, "asymmetry": 0.25, "isotope": "2H", "quadrupole_coupling_size_MHz": 0.127, "highest_NQR_line_MHz": 0.103}, "H14": {"Vzz_1e21_V_per_m2": 2.65, "asymmetry": 0.06, "isotope": "2H", "quadrupole_coupling_size_MHz": 0.183, "highest_NQR_line_MHz": 0.14}, "H15": {"Vzz_1e21_V_per_m2": 2.77, "asymmetry": 0.07, "isotope": "2H", "quadrupole_coupling_size_MHz": 0.191, "highest_NQR_line_MHz": 0.147}, "O1": {"Vzz_1e21_V_per_m2": -13.0, "asymmetry": 0.68, "isotope": "17O", "quadrupole_coupling_size_MHz": 8.06, "highest_NQR_line_MHz": 2.25}, "O2": {"Vzz_1e21_V_per_m2": -14.6, "asymmetry": 0.38, "isotope": "17O", "quadrupole_coupling_size_MHz": 9.02, "highest_NQR_line_MHz": 2.63}, "O3": {"Vzz_1e21_V_per_m2": -14.7, "asymmetry": 0.29, "isotope": "17O", "quadrupole_coupling_size_MHz": 9.11, "highest_NQR_line_MHz": 2.69}, "O4": {"Vzz_1e21_V_per_m2": 18.3, "asymmetry": 0.9, "isotope": "17O", "quadrupole_coupling_size_MHz": 11.3, "highest_NQR_line_MHz": 3.05}, "N1": {"Vzz_1e21_V_per_m2": -6.39, "asymmetry": 0.29, "Vzz_axis": "at 87° to the line to its nearest atom, an H", "isotope": "14N", "quadrupole_coupling_size_MHz": 3.16, "highest_NQR_line_MHz": 2.6}, "N2": {"Vzz_1e21_V_per_m2": -6.97, "asymmetry": 0.16, "Vzz_axis": "at 89° to its shortest bond (to C)", "isotope": "14N", "quadrupole_coupling_size_MHz": 3.45, "highest_NQR_line_MHz": 2.72}, "N3": {"Vzz_1e21_V_per_m2": -4.96, "asymmetry": 0.9, "Vzz_axis": "at 88° to the line to its nearest atom, an H", "isotope": "14N", "quadrupole_coupling_size_MHz": 2.45, "highest_NQR_line_MHz": 2.39}, "N4": {"Vzz_1e21_V_per_m2": -8.69, "asymmetry": 0.26, "Vzz_axis": "at 59° to its shortest bond (to C)", "isotope": "14N", "quadrupole_coupling_size_MHz": 4.3, "highest_NQR_line_MHz": 3.5}, "F": {"Vzz_1e21_V_per_m2": 28.6, "asymmetry": 0.06}}}, "ground_state": {"method": "r²SCAN+rVV10", "program": "dft", "energy_above_hull_meV_per_atom": 231, "magnetic_order": "none"}, "notes_on_the_results": {"notes": ["By Löwdin's projections, N1's p orbital along the axis of Vzz holds 1.63 electrons, and the two across it 1.30 each on average; N2's p orbital along the axis of Vzz holds 1.52 electrons, and the two across it 1.19 each on average; N4's p orbital along the axis of Vzz holds 1.56 electrons, and the two across it 1.17 each on average. These counts move charge from anions to cations, so they compare only between sites with like neighbours, and to about 0.03 electron. In our tests such counts followed large changes of a gradient, but not always those of about 10%.", "Where the asymmetry is near 1, Vzz's sign and axis say little.", "The remaining notes are on the crystal's structure and ground state.", "Its volume ends 7% smaller than in the measured structure from which it began. The calculation leaves out thermal and zero-point expansion."]}, "run_times": {"this_property": ["r²SCAN+rVV10 single point with electric field gradients (76 atoms, 72 k-points): 45 s on 16 vCPUs (Intel Xeon).", "r²SCAN+rVV10 single point (76 atoms, 72 k-points): 77 s on 16 vCPUs (Intel Xeon).", "Together these used 33 vCPU-minutes."]}}